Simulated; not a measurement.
{"formula": "Rb2Pt3Te4", "space_group": "Fmmm", "property": "electric field gradients and quadrupole couplings", "method": {"name": "r²SCAN+rVV10", "program": "dft", "known_error": "In our tests on 74 crystals, 83 quadrupole couplings of various elements lay typically 10% from the measured ones, and within 25% four times in five, though small ones can be far off."}, "notes": ["The gradients are for atoms at rest. Vzz is the tensor's principal value of largest size. A coupling is the size of eQVzz/h, for the isotope's tabulated quadrupole moment Q (Stone, IAEA, INDC(NDS)-0833, 2021). A site's number counts its element's sites in the structure's order.", "Spin–orbit coupling is left out, which can move the gradients at and beside Pt and Te. In our tests it moved some heavy elements' by next to nothing, and Bi's in Bi₂Se₃ by over half.", "The remaining notes are on the crystal's structure and ground state.", "Without spin–orbit coupling, a narrow gap in r²SCAN+rVV10 of a compound of Sb, Te, Hg or Tl can be too wide as well as too narrow."], "caution": "Some of these results are doubtful; see the notes after them.", "structure": {"cell": {"a": 6.736, "b": 12.269, "c": 13.482}, "sites": [["Rb", "8i", 0, 0, 0.3667], ["Pt", "4a", 0, 0, 0], ["Pt", "8e", 0.25, 0.25, 0], ["Te", "16m", 0, 0.1626, 0.1267]], "relaxed_in": "r²SCAN+rVV10", "starting_structure": "a calculated one from the Alexandria database"}, "values": {"sites": {"Rb": {"Vzz_1e21_V_per_m2": 3.44, "asymmetry": 0.23, "Vzz_axis": "along c (towards a neighbouring Rb)", "isotope": "87Rb", "quadrupole_coupling_size_MHz": 11.1, "highest_NQR_line_MHz": 5.61}, "Pt1": {"Vzz_1e21_V_per_m2": null}, "Pt2": {"Vzz_1e21_V_per_m2": null}, "Te": {"Vzz_1e21_V_per_m2": -7.32, "asymmetry": 0.01}}}, "ground_state": {"method": "r²SCAN+rVV10", "program": "dft", "energy_above_hull_meV_per_atom": 32, "magnetic_order": "none"}, "notes_on_the_results": {"notes": ["In 10²¹ V/m², Vzz comes out as +14.2 (asymmetry 0.51) at Pt1 and +5.92 (asymmetry 0.77) at Pt2. That isn't given as a value, since it's what is left of large parts that cancel, on which our codes have disagreed."]}, "run_times": {"this_property": ["r²SCAN+rVV10 single point with electric field gradients (9 atoms, 160 k-points): 38 s on 4 vCPUs (Intel Xeon)."]}}